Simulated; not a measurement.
{"formula": "Sr4CeTh3P8", "space_group": "R-3m", "property": "band gap", "method": {"name": "HSE06, without phonons or spin–orbit coupling, but for the values that name the coupling", "program": "dft", "known_error": "In our three tests on gaps that end in an empty f level, HSE06 without spin–orbit coupling lay 0 to 1.1 eV above the measured optical gap."}, "notes": ["Whether the gap is direct is left open, since the calculated cell is nearly 4 copies of a smaller one, whose bands it folds together.", "The change that spin–orbit coupling makes to the gap is from HSE06 made self-consistent with it.", "The remaining notes are on the crystal's structure and ground state.", "r²SCAN leaves the 4f electron of trivalent Ce at the Fermi level, which can make an insulator a metal. A partly filled 4f shell has several states in r²SCAN, and a calculation can end in one that is up to 0.1 eV per atom above the lowest."], "caution": "The crystal's structure or ground state is in some doubt; see the notes after the results.", "structure": {"cell": {"a": 8.484, "c": 20.965}, "sites": [["Sr", "3a", 0, 0, 0], ["Sr", "9e", 0.5, 0, 0], ["Ce", "3b", 0, 0, 0.5], ["Th", "9d", 0.5, 0, 0.5], ["P", "6c", 0, 0, 0.242], ["P", "18h", 0.165, 0.835, 0.5743]], "relaxed_in": "r²SCAN+rVV10", "starting_structure": "a calculated one from the Alexandria database"}, "values": {"band_gap_eV": 0.95, "gap_type": null, "least_direct_gap_eV": null, "band_gap_with_spin_orbit_eV": 0.89}, "ground_state": {"method": "r²SCAN+rVV10", "program": "dft", "energy_above_hull_meV_per_atom": 1, "band_gap_eV": 0.79, "band_gap_with_spin_orbit_eV": 0.69, "magnetic_order": "none"}, "notes_on_the_results": {"notes": ["The remaining notes are on the crystal's structure and ground state.", "Its Ce comes out tetravalent, with no moment, which is doubtful in a compound without N, O, F or Cl: in our tests Ce was trivalent in all 30 such compounds that had a gap and a measured structure, though most of their formulas ask for that. So the real crystal, if it exists, may have moments on Ce, and then a narrower gap or none, whatever the method's usual error."]}, "run_times": {"this_property": ["HSE06 single point with band energies (16 atoms, 50 k-points, bands at 3 k-points): 5.4 min on 16 vCPUs (Intel Xeon).", "HSE06 single point (16 atoms, 2×2×2 k-mesh): 44 s on 16 vCPUs (Intel Xeon).", "HSE06+SOC single point (16 atoms, 2×2×2 k-mesh): 5.8 min on 16 vCPUs (Intel Xeon).", "Together these used 3.2 vCPU-hours."]}}